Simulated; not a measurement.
{"formula": "SrC2O4·H2O", "space_group": "P-1", "property": "Raman spectrum", "method": {"name": "harmonic modes at Γ, from force constants, Born charges and Raman tensors by perturbation theory in r²SCAN, with Placzek's formula for a powder's areas at 532 nm and 300 K, off resonance", "program": "The DFT code, with our own scripts for the modes, their symmetries and their areas", "known_error": "In our tests on 40 insulators, half of 110 measured Raman lines were met within 1.4%, and nine in ten within 7%; none of those crystals had an imaginary mode at Γ."}, "notes": ["Strongest means of largest area. Widths aren't calculated, and a narrow line may stand taller.", "Only a few kinds of bond are examined in naming a mode's motion, so it may also stretch others.", "The remaining notes are on the crystal's structure and ground state.", "The gap in r²SCAN is typically 20 to 30% too narrow, by our tests."], "caution": "Some of these results are doubtful; see the notes after them.", "structure": {"cell": {"a": 6.501, "b": 6.518, "c": 6.522, "alpha": 77.93, "beta": 70.53, "gamma": 71.35}, "sites": [["Sr", "2i", 0.192, 0.1885, 0.4804], ["H", "2i", 0.283, 0.3131, 0.9918], ["H", "2i", 0.3262, 0.513, 0.0543], ["C", "2i", 0.0647, 0.0637, 0.0331], ["C", "2i", 0.3954, 0.6032, 0.5032], ["O", "2i", 0.0716, 0.0261, 0.2275], ["O", "2i", 0.1515, 0.1946, 0.8856], ["O", "2i", 0.2151, 0.572, 0.502], ["O", "2i", 0.3538, 0.357, 0.0824], ["O", "2i", 0.425, 0.7826, 0.5094]], "relaxed_in": "r²SCAN", "starting_structure": "a calculated one from the Materials Cloud three-dimensional crystals database, as copied in the data set Massive Atomic Diversity"}, "values": {"lines_allowed_by_symmetry": 30, "strongest_line_cm-1": null, "strongest_line_percent_of_area": null, "strongest_line_efficiency_1e-9_per_cm_per_sr": null, "total_efficiency_1e-9_per_cm_per_sr": null, "lines": [{"frequency_cm-1": 52, "symmetry": "Ag", "area_percent_of_strongest": null, "kinetic_energy_and_motion": "O 86%; turns C₂O₄ groups"}, {"frequency_cm-1": 80, "symmetry": "Ag", "area_percent_of_strongest": null, "kinetic_energy_and_motion": "O 88%; shifts H₂O groups"}, {"frequency_cm-1": 106, "symmetry": "Ag", "area_percent_of_strongest": null, "kinetic_energy_and_motion": "Sr 61%, O 36%"}, {"frequency_cm-1": 126, "symmetry": "Ag", "area_percent_of_strongest": null, "kinetic_energy_and_motion": "O 86%; turns C₂O₄ groups"}, {"frequency_cm-1": 147, "symmetry": "Ag", "area_percent_of_strongest": null, "kinetic_energy_and_motion": "Sr 90%"}, {"frequency_cm-1": 153, "symmetry": "Ag", "area_percent_of_strongest": null, "kinetic_energy_and_motion": "Sr 51%, O 47%"}, {"frequency_cm-1": 163, "symmetry": "Ag", "area_percent_of_strongest": null, "kinetic_energy_and_motion": "O 62%, Sr 37%; turns C₂O₄ groups"}, {"frequency_cm-1": 177, "symmetry": "Ag", "area_percent_of_strongest": null, "kinetic_energy_and_motion": "O 79%, Sr 15%; turns C₂O₄ groups"}, {"frequency_cm-1": 215, "symmetry": "Ag", "area_percent_of_strongest": null, "kinetic_energy_and_motion": "O 80%; turns C₂O₄ groups"}, {"frequency_cm-1": 224, "symmetry": "Ag", "area_percent_of_strongest": null, "kinetic_energy_and_motion": "O 89%; turns C₂O₄ groups"}, {"frequency_cm-1": 241, "symmetry": "Ag", "area_percent_of_strongest": null, "kinetic_energy_and_motion": "O 87%; shifts H₂O groups"}, {"frequency_cm-1": 258, "symmetry": "Ag", "area_percent_of_strongest": null, "kinetic_energy_and_motion": "O 83%"}, {"frequency_cm-1": 483, "symmetry": "Ag", "area_percent_of_strongest": null, "kinetic_energy_and_motion": "O 88%; bends C₂O₄ groups"}, {"frequency_cm-1": 499, "symmetry": "Ag", "area_percent_of_strongest": null, "kinetic_energy_and_motion": "O 51%, H 44%"}, {"frequency_cm-1": 516, "symmetry": "Ag", "area_percent_of_strongest": null, "kinetic_energy_and_motion": "O 49%, H 46%"}, {"frequency_cm-1": 589, "symmetry": "Ag", "area_percent_of_strongest": null, "kinetic_energy_and_motion": "O 82%, C 17%; bends C₂O₄ groups"}, {"frequency_cm-1": 596, "symmetry": "Ag", "area_percent_of_strongest": null, "kinetic_energy_and_motion": "O 82%, C 17%; bends C₂O₄ groups"}, {"frequency_cm-1": 634, "symmetry": "Ag", "area_percent_of_strongest": null, "kinetic_energy_and_motion": "H 95%; turns H₂O groups"}, {"frequency_cm-1": 835, "symmetry": "Ag", "area_percent_of_strongest": null, "kinetic_energy_and_motion": "H 64%, C 19%, O 17%; turns H₂O groups"}, {"frequency_cm-1": 858, "symmetry": "Ag", "area_percent_of_strongest": null, "kinetic_energy_and_motion": "C 89%; bends C₂O₄ groups"}, {"frequency_cm-1": 864, "symmetry": "Ag", "area_percent_of_strongest": null, "kinetic_energy_and_motion": "C 79%, O 15%; bends C₂O₄ groups"}, {"frequency_cm-1": 887, "symmetry": "Ag", "area_percent_of_strongest": null, "kinetic_energy_and_motion": "O 69%, C 30%; stretches C–C"}, {"frequency_cm-1": 929, "symmetry": "Ag", "area_percent_of_strongest": null, "kinetic_energy_and_motion": "O 53%, H 28%, C 19%"}, {"frequency_cm-1": 1446, "symmetry": "Ag", "area_percent_of_strongest": null, "kinetic_energy_and_motion": "C 60%, O 40%; stretches C–O symmetrically"}, {"frequency_cm-1": 1462, "symmetry": "Ag", "area_percent_of_strongest": null, "kinetic_energy_and_motion": "C 62%, O 37%; stretches C–O symmetrically"}, {"frequency_cm-1": 1628, "symmetry": "Ag", "area_percent_of_strongest": null, "kinetic_energy_and_motion": "C 73%, O 24%; stretches C–O antisymmetrically"}, {"frequency_cm-1": 1636, "symmetry": "Ag", "area_percent_of_strongest": null, "kinetic_energy_and_motion": "C 71%, O 24%; stretches C–O antisymmetrically"}, {"frequency_cm-1": 1639, "symmetry": "Ag", "area_percent_of_strongest": null, "kinetic_energy_and_motion": "H 85%; bends H₂O groups"}, {"frequency_cm-1": 3242, "symmetry": "Ag", "area_percent_of_strongest": null, "kinetic_energy_and_motion": "H 94%; stretches O–H"}, {"frequency_cm-1": 3793, "symmetry": "Ag", "area_percent_of_strongest": null, "kinetic_energy_and_motion": "H 94%; stretches O–H"}], "optical_modes_by_where_symmetry_allows_them": {"Raman": "30Ag", "infrared": "27Au"}, "mean_electronic_permittivity": 2.37}, "ground_state": {"method": "r²SCAN", "program": "dft", "energy_above_hull_meV_per_atom": 56, "magnetic_order": "none"}, "notes_on_the_results": {"notes": ["By the unsettled areas, the line of largest area, at 52 cm⁻¹ and of symmetry Ag, has an efficiency of 51.9 × 10⁻⁹ per cm and steradian, and 19% of the area of all the lines. Together, they have 276 × 10⁻⁹ per cm and steradian.", "The line at 3242 cm⁻¹ is 65% as strong as the strongest, so the calculation's error could make them change places.", "No strongest line or area counts as a value, since the structure is unstable as calculated.", "For the three strongest lines by the unsettled areas, the sites with at least 15% of the kinetic energy are: O2 (58%) in the Ag line at 52 cm⁻¹; H1 (93%) in the Ag line at 3242 cm⁻¹; C1 (62%), O2 (19%) and O1 (18%) in the Ag line at 1462 cm⁻¹. An element's sites are numbered in the structure's order.", "An imaginary frequency means that in r²SCAN the crystal would distort along that vibration. Moving the atoms along the vibration at 190i cm⁻¹ would lower the space group to P1.", "An imaginary mode, Au at 190i cm⁻¹, isn't Raman-active, and so isn't among the lines.", "Its harmonic spectrum, by frozen waves, has a mode of 191i cm⁻¹ at Γ, so the crystal may distort at 0 K, and all of this is for the undistorted structure."]}, "run_times": {"this_property": ["r²SCAN DFPT Γ-point phonons, permittivity and Born charges with their ground state (20 atoms, 36 k-points, further k-points of its own for the field's response): 42 s on 16 vCPUs (Intel Xeon).", "r²SCAN DFPT Raman tensors and χ⁽²⁾ with their ground state (20 atoms, 3×3×3 k-mesh, further k-points of its own for the field's response): 55 s on 16 vCPUs (Intel Xeon).", "Together these used 26 vCPU-minutes."]}}